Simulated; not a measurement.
{"property": "charge levels of a point defect", "host": "SiGe, ordered as zinc blende (the real alloy is random)", "formula": "SiGe", "space_group": "F-43m", "defect": "P on a site of Si", "symbol": "P_Si", "method": "The defects' values and the gaps are calculated by DFT, and not measured. The main ones are the hybrid HSE06's, with r²SCAN's beside them where those were obtained. The program is the DFT code, a plane-wave PAW code, at 420 eV, with one mean-value k-point in each supercell. In every functional the cell is held at r²SCAN's lattice, and the host's sites and the distances between them are r²SCAN's. At each charge r²SCAN relaxed many starts in the small cell (sites, bonds made or broken, spins and random moves), and the best of those in the main cell. HSE06 then relaxed the best few at the charges that might be stable, with further starts where a carrier might settle on one atom. In the main cell the lowest states' energies add r²SCAN's change from that k-point to a 2×2×2 mesh. Charged cells have Kumagai and Oba's correction (Phys. Rev. B 89, 195205), by our own code, with the static permittivity. Band edges are the perfect crystal's in the same functional, a hybrid's from a coarse mesh plus r²SCAN's change to a fine one, and they aren't shifted to the measured gap. As a check of the size, r²SCAN's lowest structures were relaxed again in the large cell. There is no spin–orbit coupling, dispersion term or vibrational energy. Each run's spin is collinear and fixed. Open shells with no net spin were tried only on dangling bonds in a covalent crystal, or where some moments had turned over by themselves. Holes on separate anions were mostly tried only with parallel spins, so their net spin is undecided.", "known_error": "Against 60 measured levels of pairs, most of them in Si and none a deep one in an oxide, this method's HSE06 missed by 0.09 eV on average and by at most 0.42, so close levels or spins may be in the wrong order, and 14 of the 60 came out metastable or at or beyond a band's edge. Against 18 measured binding energies HSE06 missed by 0.21 eV on average and by at most 0.74, nearly always binding too strongly. Other functionals' values weren't checked against measurements. Levels in wide-gap oxides and nitrides are probably less sure, since they move with the share of exact exchange. The large cell moved about 95% of r²SCAN's levels and bindings by 0.09 eV or less, though it tends to move a layered host's further. Searching 61 defects again, with three times the random moves, found a lower state in HSE06 for 5 of them, by 0.2 to 0.5 eV, and at 7 of 183 stable charges.", "definitions": "Each charge has the lowest sites, shape and spin that were found for it, so a level may join states on unlike sites. Levels are thermodynamic. Stable charges, structures and unlabelled values are HSE06's. A level at or just beyond an edge is of a localised state, and may lie inside the real gap, above all where HSE06's is too narrow. Another functional's values are for the same charges, from its own valence band, and may lie outside its own gap. They're left out where no such state was obtained in it, or its lowest isn't counted. A state isn't counted if a carrier has over 30% of its weight spread on the far half of the atoms, so shallow, hydrogen-like levels are missing, and such a donor or acceptor shows as charged across the gap. Nor is one in which the host breaks down at an extreme charge, by joining its anions with more holes than the parts bring or by further atoms leaving their sites, though most that have a milder charge's shape do count, as do most pairs with v_O at +2. Such states weren't searched in full. A state's energy is its cell's less the perfect cell's, with its electrons exchanged at the valence band's top and no reservoir for its atoms. Its nearest atoms are in Å from its middle. An atom's moment is the spin in its share of the cell, which can be a neighbour's dangling bond's. A small v is a vacancy.", "notes_with_values_in_HSE06_unless_they_name_another_method": ["Some of these results are doubtful; see the notes after them."], "band_gap_eV": {"HSE06": 1.1, "r2SCAN": 0.77}, "stable_charges_in_HSE06": [1], "charge_transition_levels": [], "states": [{"method": "HSE06", "charge": 1, "stable_for_fermi_levels_eV": [0.0, 1.1], "net_spin_μB": 0, "structure": "One P lies on a 4-fold site of Si, with 4 Ge at 2.41 Å.", "energy_eV": {"HSE06": -120.115}, "of_which_Kumagai_Oba_correction_eV": 0.095, "nearest_atoms": ["P 0.00 0.00 0.00", "Ge -1.39 1.39 1.39", "Ge -1.39 -1.39 -1.39", "Ge 1.39 1.39 -1.39", "Ge 1.39 -1.39 1.39"]}], "search": {"charges_tried": [-3, -2, -1, 0, 1, 2, 3], "r2SCAN_relaxations_in_the_small_cell": 286, "r2SCAN_relaxations_in_the_main_cell": 13, "HSE06_relaxations": 3}, "host_crystal": {"lattice": "relaxed in r²SCAN", "primitive_cell_Å": ["2.7725 -2.7725 0.0000", "-2.7725 0.0000 -2.7724", "2.7725 2.7725 0.0000"], "atoms_Å": ["Ge 2.7725 2.7725 0.0000", "Si 1.3863 -1.3863 -1.3862"], "static_permittivity_in_r2SCAN_xx_yy_zz": [13.0, 13.0, 13.0], "supercells": {"small": {"atoms": 64, "nearest_image_Å": 11.1}, "main": {"atoms": 216, "nearest_image_Å": 16.6, "matrix": [[3, 6, 3], [3, 0, 3], [3, 0, -3]], "k_point": [0.23, -0.23, -0.25]}, "large": {"atoms": 512, "nearest_image_Å": 22.2}}}, "notes_on_the_results": {"notes_with_values_in_HSE06_unless_they_name_another_method": ["P_Si(+1) is metastable: in r²SCAN the same atoms are 0.15 eV lower as another defect, which isn't counted and wasn't itself searched. There: One P lies on a 4-fold site of Ge, with 3 Si at 2.35 Å and 1 Ge at 2.43 Å. One Ge lies on a 4-fold site of Si, with 1 P at 2.43 Å and 3 Ge at 2.45 to 2.46 Å. Those two atoms are 2.43 Å apart."]}, "run_times": ["search of many r²SCAN relaxations, four at a time, in the small cell, 7 runs (64 atoms): 240 to 1,995 s each on 16 vCPUs (AMD EPYC).", "r²SCAN relaxation, in the main cell, 14 runs: 5 to 8 s each on one H100.", "HSE06 band edges, in the primitive cell (2 atoms): 12 s on 32 vCPUs (AMD EPYC).", "r²SCAN band edges, in the primitive cell, 2 runs (2 atoms): 7 to 19 s each on 32 vCPUs (AMD EPYC).", "HSE06 relaxation, in the main cell, 4 runs: 10 to 25 s each on one H100.", "r²SCAN single point, in the main cell on 2×2×2 k-points, 7 runs: 7 to 13 s each on one H100.", "r²SCAN single point, in the main cell, 3 runs: 4 to 6 s each on one H100.", "r²SCAN relaxation, in the large cell, 4 runs: 13 to 26 s each on one H100."]}